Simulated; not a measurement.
{"formula": "AlH3", "space_group": "R-3c", "property": "effective masses", "method": {"name": "r²SCAN without spin–orbit coupling or phonons, as the bare bands' conductivity masses, averaged over each edge's carriers at 300 K", "program": "The DFT code and BoltzTraP2 26.3.1", "known_error": "In our tests against HSE06 with spin–orbit coupling, r²SCAN's mean masses were 8% off for the electrons of 12 semiconductors and 13% off for the holes of nine, which were mostly too light."}, "notes": ["A carrier's mass is the harmonic mean over directions.", "The distance to the next band is the least at one k-point, among the states within 0.1 eV of the edge.", "Coordinates of k are in the reciprocal axes of the conventional cell.", "The remaining notes are on the crystal's structure and ground state.", "The gap in r²SCAN is typically 20 to 30% too narrow, by our tests."], "values": {"electron_mass_mₑ": 0.34, "electron_masses_by_direction_mₑ": {"in the ab plane": 0.45, "along c": 0.23}, "electron_density_of_states_mass_mₑ": 0.35, "effective_density_of_conduction_states_at_300_K_per_cm3": 5.2e+18, "conduction_bottom_at": "Γ", "distance_to_the_next_conduction_band_eV": 3.38, "hole_mass_mₑ": 2.4, "hole_masses_by_direction_mₑ": {"in the ab plane": 3.1, "along c": 1.6}, "hole_density_of_states_mass_mₑ": 15, "effective_density_of_valence_states_at_300_K_per_cm3": 1.5e+21, "valence_top_at": "near k = (0.04, 0.26, 0.79)", "distance_to_the_next_valence_band_eV": 0.2}, "structure": {"cell": {"a": 4.434, "c": 11.761}, "sites": [["Al", "6b", 0, 0, 0], ["H", "18e", 0.3728, 0, 0.25]], "relaxed_in": "r²SCAN", "starting_structure": "a calculated one from the Materials Project"}, "ground_state": {"method": "r²SCAN", "program": "dft", "energy_above_hull_meV_per_atom": 0, "magnetic_order": "none"}, "run_times": {"this_property": ["r²SCAN single point with band energies, 6 runs (8 atoms, 5×5×5 k-mesh): from 3 s (bands at 94 k-points) to 7 s (bands at 320 k-points) on 4 vCPUs (AMD EPYC), summing to 31 s.", "BoltzTraP2, band interpolation and Boltzmann transport (8 atoms, 3 bands, 595 irreducible k-points): 11 s on 4 vCPUs (AMD EPYC).", "Together these used 2.8 vCPU-minutes."]}}